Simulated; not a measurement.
{"formula": "ScHf5", "space_group": "P-62m", "property": "orbital make-up of the electronic states", "method": {"name": "r²SCAN, with Löwdin's projections of the states", "program": "our DFT code", "known_error": "In our tests on 61 crystals, our DFT code and VASP agreed within 0.05 eV on a centre and 1 point on a share nine times in ten, but another choice of orbitals often changes a share by 10 to 60% of itself, and typically moves a centre by 0.1 eV, or by 0.3 for an early metal's d and 0.7 for a metal's p."}, "notes": ["Our DFT code projects the states on free atoms' orbitals, made orthogonal by Löwdin's method, and our own script averages over energy, so counts and shares are approximate.", "A shell's centre is the mean energy of the middle 80% of its filled states, over all its element's atoms, and its marks are the means around their 10% and 90% points. Its count includes its share of the bonds, so a formally empty shell has one too.", "Energies are from the Fermi level, and states are counted down to −17 eV. A shell may have gaps between its marks, so its centre is a mean and needn't be a level. Weight in a distant band can pull a mark far out, and the centre too.", "Densities of states are of both spins, and are converged to about 5%, except beside narrow peaks and in dips. Those at the Fermi level are averaged over about 0.1 eV, so beside a steep edge they take in its tail.", "The rest of the states lies in shells that aren't named, such as most elements' outer s, or in no orbital, as between the atoms. Most metals' empty p shells aren't projected on, so their neighbours' counts and shares take in part of that weight.", "The d shell of Sc is wide enough to take in part of the neighbours' states, so its weight in the filled states and at the Fermi level can be too high.", "These states are calculated without spin–orbit coupling, which would split Hf 5d."], "values": {"filled_shells": {"Sc 3d": {"electrons_per_atom": 1.8, "centre_eV": -1.38, "lower_mark_eV": -3.1, "upper_mark_eV": -0.3}, "Hf 5d": {"electrons_per_atom": 3.1, "centre_eV": -1.54, "lower_mark_eV": -3.2, "upper_mark_eV": -0.4}}, "states_at_the_fermi_level_per_eV_per_atom": 0.6, "mean_states_per_eV_per_atom_in_ranges_from_the_fermi_level": {"−1.5 to 0 eV": 1.13, "−0.3 to 0 eV": 0.67, "0 to 0.3 eV": 0.62, "0 to 1.5 eV": 1.27}, "shares_at_the_fermi_level_percent": {"Hf 5d": 76, "Sc 3d": 11, "the rest": 13}, "states_at_the_fermi_level_per_eV_per_atom_of_its_element": {"Sc 3d": 0.41, "Hf 5d": 0.55}}, "structure": {"cell": {"a": 5.568, "c": 5.035}, "sites": [["Sc", "1a", 0, 0, 0], ["Hf", "2c", "1/3", "2/3", 0], ["Hf", "3g", 0.339, 0, 0.5]], "relaxed_in": "r²SCAN", "starting_structure": "a calculated one from the Materials Project"}, "ground_state": {"method": "r²SCAN", "program": "our DFT code", "energy_above_hull_meV_per_atom": 0, "magnetic_order": "none"}, "notes_on_the_results": {"notes": ["Within 1.5 eV of the Fermi level the density of states, per eV and atom and averaged over about 0.1 eV, is highest (1.74) at +1.25 eV. Within 1.5 eV of the Fermi level it is lowest (0.59) at +0.10 eV."]}, "run_times": {"this_property": ["Our DFT code, r²SCAN single point with density of states (6 atoms, 448 k-points, 2,548-point k-mesh for the density of states): 82 s on 4 vCPUs (AMD EPYC)."]}}